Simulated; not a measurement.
{"formula": "Nb4WGe3", "space_group": "I4/mcm", "property": "electric field gradients and quadrupole couplings", "method": {"name": "r²SCAN", "program": "dft", "known_error": "In our tests on 74 crystals, 83 quadrupole couplings of various elements lay typically 10% from the measured ones, and within 25% four times in five, though small ones can be far off."}, "notes": ["The gradients are for atoms at rest. Vzz is the tensor's principal value of largest size. A coupling is the size of eQVzz/h, for the isotope's tabulated quadrupole moment Q (Stone, IAEA, INDC(NDS)-0833, 2021). A site's number counts its element's sites in the structure's order.", "Spin–orbit coupling is left out, which can move the gradients at and beside W. In our tests it moved some heavy elements' by next to nothing, and Bi's in Bi₂Se₃ by over half.", "We haven't compared a gradient at W with measurement, so the known error doesn't cover it."], "caution": "Some of these results are doubtful; see the notes after them.", "structure": {"cell": {"a": 10.103, "c": 5.116}, "sites": [["Nb", "16k", 0.0765, 0.2248, 0], ["W", "4b", 0, 0.5, 0.25], ["Ge", "4a", 0, 0, 0.25], ["Ge", "8h", 0.1643, 0.6643, 0]], "relaxed_in": "r²SCAN", "starting_structure": "a guess, made by putting other elements into another crystal's structure, and relaxing or resizing it with learned potentials"}, "values": {"sites": {"Nb": {"Vzz_1e21_V_per_m2": -2.01, "asymmetry": 0.2, "Vzz_axis": "at right angles to c (towards a neighbouring Nb)", "isotope": "93Nb", "quadrupole_coupling_size_MHz": 15.6, "highest_NQR_line_MHz": 2.58}, "W": {"Vzz_1e21_V_per_m2": -22.6, "asymmetry": 0.0}, "Ge1": {"Vzz_1e21_V_per_m2": 11.3, "asymmetry": 0.0, "isotope": "73Ge", "quadrupole_coupling_size_MHz": 53.6, "highest_NQR_line_MHz": 8.94}, "Ge2": {"Vzz_1e21_V_per_m2": 8.37, "asymmetry": 0.07, "isotope": "73Ge", "quadrupole_coupling_size_MHz": 39.7, "highest_NQR_line_MHz": 6.61}}}, "ground_state": {"method": "r²SCAN", "program": "dft", "energy_above_hull_meV_per_atom": 3, "magnetic_order": "none"}, "notes_on_the_results": {"notes": ["By Löwdin's projections, Nb's d orbitals hold 4.38 electrons, and dxy + dx²−y² − (dxz + dyz)/2 − dz² is −0.08, with z along the axis of Vzz. These counts move charge from anions to cations, so they compare only between sites with like neighbours, and to about 0.03 electron. A positive imbalance makes Vzz more positive, but uneven p orbitals, which aren't counted, often outweigh it.", "At W, Ge1 and Ge2, a coarser mesh of k-points may change the gradient by up to a quarter, or by 0.04 × 10²¹ V/m² where it is small."]}, "run_times": {"this_property": ["r²SCAN single point with electric field gradients (16 atoms, 1,029 k-points): 23 s on 16 vCPUs (Intel Xeon).", "r²SCAN single point with electric field gradients (16 atoms, 360 k-points): 15 s on 4 vCPUs (AMD EPYC).", "r²SCAN single point (16 atoms, 360 k-points): 28 s on 4 vCPUs (AMD EPYC).", "Together these used 9.0 vCPU-minutes."]}}